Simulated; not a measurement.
{"formula": "Li4MnPtO6", "space_group": "C2", "property": "relaxed structure and formation energy", "method": {"name": "r²SCAN+U (U = 1.7 eV on Mn)", "program": "dft", "known_error": "On oxides and halides with a U in our tests, it missed measured formation enthalpies by 0.03 eV per atom and volumes by 1% on average. Its competing phases and elements may have used any of our builds. Put on one zero, their energies agreed within 0.13 meV per atom in nine of ten, but about one magnetic run in fifty ended in another state."}, "notes": ["A learned potential took the relaxation's first steps, and DFT finished it. No distortion of lower symmetry was looked for, except any that an order of spins or orbitals brings, so the crystal may be unstable against one.", "The values with spin–orbit coupling rest on a further run, with no atom moved and the spins started along c. All the others leave it out.", "The hull is built from a list of measured and predicted phases of these elements, in the same method. Most of those were relaxed by a learned potential and then loosely by DFT, which in a few left the potential's cell as it was.", "The energies of the metals with a U, and of O₂, F₂ and Cl₂, each have a shift that is fitted to measured formation enthalpies.", "A label such as Li1 counts that element's sites, in the structure's order.", "The formation energy is relative to bcc Li, Mn's fitted energy, fcc Pt and O₂'s fitted energy.", "Our list of phases has no other structure of this formula, so none was compared.", "In our tests on oxides, the gap in r²SCAN with a U missed measured ones by 0.5 eV on average, and was about as often too wide as too narrow.", "r²SCAN+U can choose the wrong magnetic order, or give one to a crystal that really has none."], "caution": "Some of these results are doubtful; see the notes after them.", "structure": {"cell": {"a": 5.043, "b": 8.732, "c": 5.048, "beta": 109.55}, "sites": [["Li", "2a", 0, 0, 0], ["Li", "2a", 0, 0.3239, 0], ["Li", "2a", 0, 0.6565, 0], ["Li", "2b", 0, 0.161, 0.5], ["Mn", "2b", 0, 0.4939, 0.5], ["Pt", "2b", 0, 0.8275, 0.5], ["O", "4c", 0.227, 0.6529, 0.7316], ["O", "4c", 0.237, 0.4899, 0.2725], ["O", "4c", 0.2399, 0.3402, 0.73]], "relaxed_in": "r²SCAN+U (U = 1.7 eV on Mn)", "before_relaxation": {"source": "a calculated one from the Open Quantum Materials Database", "space_group": "C2", "cell": {"a": 5.049, "b": 8.732, "c": 5.043, "beta": 109.68}, "sites": [["Li", "2a", 0, 0, 0], ["Li", "2a", 0, 0.3214, 0], ["Li", "2a", 0, 0.6596, 0], ["Li", "2b", 0, 0.1604, 0.5], ["Mn", "2b", 0, 0.4936, 0.5], ["Pt", "2b", 0, 0.8273, 0.5], ["O", "4c", 0.2318, 0.653, 0.7357], ["O", "4c", 0.2369, 0.4906, 0.2684], ["O", "4c", 0.2411, 0.3381, 0.7344]]}}, "values": {"formation_energy_eV_per_atom": -1.878, "energy_above_hull_meV_per_atom": 5, "band_gap_eV": 1.86, "gap_is_direct": false, "least_direct_gap_eV": 2.05, "density_g_per_cm3": 5.93, "volume_Å3_per_atom": 8.73, "magnetic_order": "ferromagnetic", "kind_of_order_is_decided_in_this_method": false, "net_moment_μB_per_formula_unit": 3.0, "formation_energy_with_spin_orbit_eV_per_atom": -1.885, "band_gap_with_spin_orbit_eV": 1.78, "dimensions_of_bonding": 3, "is_polar": true, "nearest_neighbours_Å": {"Mn–O": 1.91, "Pt–O": 2.02, "Li–O": 2.05}, "neighbours": {"Li1, Li2 and Li3": "6 O at 2.05 to 2.23 Å [LiO₆ octahedron, angles 82 to 99°]", "Li4": "6 O (2 at 2.07 and 4 at 2.08 Å) [LiO₆ octahedron, angles 82 to 95°]", "Mn": "6 O (2 at 1.91, 2 at 1.92 and 2 at 1.93 Å) [MnO₆ octahedron]", "Pt": "6 O (4 at 2.02 and 2 at 2.03 Å) [PtO₆ octahedron, angles 82 to 94°]", "O1, O2 and O3": "1 Mn at 1.91 to 1.93 Å, 1 Pt at 2.02 to 2.03 Å and 4 Li at 2.05 to 2.23 Å"}, "shortest_distances_of_other_pairs_Å": {"Li–Li": 2.83, "Li–Mn": 2.9, "Mn–Pt": 2.91, "Li–Pt": 2.91}, "lowest_mixture_of_other_formulas": [{"formula": "Li2MnO3", "space_group": "C2/m", "share_of_atoms": 0.5, "formation_energy_eV_per_atom": -2.198, "structure_is_from": "the Materials Project"}, {"formula": "Li2PtO3", "space_group": "C2", "share_of_atoms": 0.5, "formation_energy_eV_per_atom": -1.569, "structure_is_from": "the Materials Project"}], "energy_above_that_mixture_meV_per_atom": 5}, "notes_on_the_results": {"notes": ["Through their 6 O, Li1 to Li3 each share edges with 8 Li, 2 Mn and 2 Pt, and corners with 2 Li (Li–O–Li 172 to 173°), 2 Mn and 2 Pt. Through its 6 O, Li4 shares edges with 6 Li, 3 Mn and 3 Pt, and corners with 6 Li (Li–O–Li 172 to 173°). Through its 6 O, Mn shares edges with 9 Li and 3 Pt, and corners with 6 Li. Through its 6 O, Pt shares edges with 9 Li and 3 Mn, and corners with 6 Li.", "The relaxed crystal is itself among the listed phases, one from OQMD.", "The magnetic order is undecided, since the lowest states are too close to rank with confidence.", "The gap depends on the order: in r²SCAN+U and on the same k-points, another state, with opposed spins and no net moment, has a gap that is 0.27 eV wider.", "Occupations of the d shells' natural orbitals, out of 1 for each spin, with U = 1.7 eV on Mn: Mn, majority 1.00 × 3, 0.50 × 2 and minority 0.32 × 2, 0.12 × 3.", "The band gap is indirect, from the zone-boundary point k = (0, 1, 0) to the zone-boundary point k = (0, 1, 0.5). Both edges of the gap belong to the majority spin. The least direct gap within one spin lies at the zone-boundary point k = (0, 1, 0.5). Here k is in the reciprocal axes of the conventional cell."]}, "run_times": {"relaxation_and_ground_state": ["The learned potential PET-OMat, first guess at the structure, which DFT may not use (12 atoms): 10 s on 4 vCPUs (Intel Xeon).", "r²SCAN+U single point, 11 runs: from 15 s (12 atoms, 100 k-points, light settings) to 41 s (24 atoms, 48 k-points, spin-polarised, light settings) on 4 vCPUs (Intel Xeon), summing to 4.8 min.", "r²SCAN+U single point, 7 runs (spin-polarised): from 11 s (24 atoms, 64 k-points, light settings) to 3.5 min (48 atoms, 128 k-points) on 16 vCPUs (Intel Xeon), summing to 6.8 min.", "r²SCAN+U relaxation (12 atoms, 84 k-points, spin-polarised, 6 steps): 9 s on 16 vCPUs (Intel Xeon).", "r²SCAN+U single point with band energies, 2 runs (12 atoms, 8×8×8 k-mesh, spin-polarised): 43 s (bands at 10 k-points) and 50 s (bands at 150 k-points) on 16 vCPUs (Intel Xeon).", "r²SCAN+U single point with band energies (12 atoms, 63 k-points, bands at 14 k-points, spin-polarised): 24 s on 4 vCPUs (Intel Xeon).", "r²SCAN+U+SOC single point with band energies (12 atoms, 63 k-points, bands at 14 k-points): 17 s on 16 vCPUs (Intel Xeon).", "Together these used 2.7 vCPU-hours."]}}